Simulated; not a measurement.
{"formula": "Eu5O4(SeO3)2Cl3", "space_group": "C2/m", "property": "refractive index and optical absorption", "method": {"name": "r²SCAN by independent particles, moved to HSE06's gap, without excitons, local fields, phonons or spin–orbit coupling", "program": "dft", "known_error": "Our tests don't cover a spectrum that fails its checks."}, "notes": ["Optical spectrum by independent particles, in the DFT code with r²SCAN, without excitons, local fields, phonons or spin–orbit coupling. Every transition is moved up by 2.16 eV, which makes the least direct gap 2.23 eV, as in HSE06. That is also its band gap.", "The remaining notes are on the crystal's structure and ground state.", "r²SCAN puts Eu's filled 4f levels too high, which narrows the gap of a compound of divalent Eu or closes it, and its volume can be 5% too small. It also binds trivalent Eu too weakly, by about 0.6 eV for each Eu atom beyond its usual error, in our test against measurement.", "Beside the open 4f shell of trivalent Ce, Eu or Yb, the gap in r²SCAN usually opens at the 4f levels, and was 4 to 8 times too narrow in our tests on five oxides.", "r²SCAN can choose the wrong magnetic order, or give one to a crystal that really has none."], "caution": "Some of these results are doubtful; see the notes after them.", "values": {"refractive_index_at_589_nm": null, "onset_of_direct_absorption_at_1_per_μm_eV": null}, "structure": {"cell": {"a": 12.551, "b": 5.446, "c": 9.918, "beta": 89.44}, "sites": [["Eu", "2a", 0, 0, 0], ["Eu", "4i", 0.291, 0, 0.8907], ["Eu", "4i", 0.3952, 0, 0.2414], ["Se", "4i", 0.0869, 0, 0.3119], ["Cl", "2d", 0, 0.5, 0.5], ["Cl", "4i", 0.1678, 0, 0.6442], ["O", "4i", 0.216, 0, 0.2699], ["O", "8j", 0.0501, 0.2387, 0.206], ["O", "8j", 0.1457, 0.2532, 0.9413]], "relaxed_in": "r²SCAN", "starting_structure": "a guess, made by putting other elements into another crystal's structure, and relaxing or resizing it with learned potentials"}, "ground_state": {"method": "r²SCAN", "program": "dft", "energy_above_hull_meV_per_atom": 0, "magnetic_order": "ferromagnetic", "kind_of_order_is_decided_in_this_method": false}, "notes_on_the_results": {"notes": ["The unshifted direct gap is under 0.15 eV. The dipoles grow as one over that gap, and a shift doesn't shrink them, so the absorption near the edge can be far too high. So none of the figures in these notes is given as a value.", "The transition across r²SCAN's least direct gap, at Γ, is forbidden or nearly so: its Kane energy 2|p|²/m is under 0.01 eV. No transition at that point up to 3.0 eV higher has a mean Kane energy of 1 eV. But absorption is strong just above that gap, from transitions at other k-points, so this one doesn't describe the edge, which is given no Kane energy.", "Averaged over polarisations, absorption reaches 1 per μm (10⁴ cm⁻¹) at 2.23 eV, which is at the band gap of 2.23 eV, and 10 per μm at 2.24 eV. At 589 nm (2.10 eV) there is none.", "The polarisations' onsets lie close together: their spread, from where one reaches 1 per μm to where all do, is 0.07 eV.", "Up to 9 eV, the mean ε₂, smoothed by 0.1 eV, has peaks of 5.6 at 2.4 eV and 3.5 at 8.5 eV.", "With the ions held, the mean permittivity is 4.40 in the static limit, for a long-wave index of 2.10 and a birefringence of 0.262. At 589 nm the mean refractive index is 2.63 (2.08 at 42° from a, 2.85 along b and 2.88 at 41° from c), with a birefringence of 0.798. The mean index doesn't rise from 656 nm to 486, where it is 2.37 and 1.88, so it has no Abbe number.", "Sunlight (AM1.5G) offers 10.1 mA/cm² above the band gap of 2.23 eV, of which a film 500 nm thick on a mirror, with no reflection at its front, absorbs 10.1. With only the radiative loss of a perfect absorber with that gap, the film's efficiency would be 17.9%.", "The shift exceeds the gap that it corrects, so the strength of the absorption near the edge is uncertain. In a magnet one shift for all transitions is crude, and those within an ion's own shell, which colour many such crystals, are missing. Local fields, which are strong in a molecule or a molecular ion, would lower the index most along its bonds, and can halve the birefringence. r²SCAN misplaces the f levels of Eu, so the transitions from or to them are unreliable.", "The remaining notes are on the crystal's structure and ground state.", "Its Eu has a moment of about 6 μB, which marks it as trivalent, or nearly so. The real trivalent ion has no moment in its ground state, since its orbital moment, which is left out here, cancels its spin. r²SCAN also puts its one empty majority-spin 4f level at or just above the Fermi level, which closes any real gap or makes it far too narrow.", "The magnetic order is undecided, since the lowest states are too close to rank with confidence."]}, "run_times": {"this_property": ["HSE06 single point with band energies (20 atoms, 30 k-points, bands at 7 k-points, spin-polarised): 3.0 min on 16 vCPUs (Intel Xeon).", "r²SCAN single point with independent-particle optics (20 atoms, 320 k-points, 160-point k-mesh for the optics, 243 bands, k·p interpolation between the k-points, spin-polarised): 2.5 min on 16 vCPUs (AMD EPYC).", "r²SCAN single point with independent-particle optics (20 atoms, 320 k-points, 1 k-point for the optics, 84 empty bands, spin-polarised): 3.0 min on 16 vCPUs (AMD EPYC).", "Together these used 2.3 vCPU-hours."]}}